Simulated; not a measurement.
{"formula": "LaCF", "space_group": "C2/m", "property": "relaxed structure and formation energy", "method": {"name": "r²SCAN", "program": "dft", "known_error": "On oxides and halides in our tests, it missed measured formation enthalpies by 0.07 eV per atom and volumes by 1% on average. Its competing phases and elements may have used one too. Put on one zero, their energies agreed within 0.13 meV per atom in nine of ten, but about one magnetic run in fifty ended in another state."}, "notes": ["A learned potential took the relaxation's first steps, and DFT finished it. No distortion of lower symmetry was looked for, except any that an order of spins or orbitals brings, so the crystal may be unstable against one.", "The hull is built from a list of measured and predicted phases of these elements, in the same method. Most of those were relaxed by a learned potential and then loosely by DFT, which in a few left the potential's cell as it was.", "The states at the Fermi level are averaged over about 0.1 eV.", "The formation energy is relative to double hcp La, graphite and F₂ molecules.", "Our list of phases has no other structure of this formula, so none was compared."], "values": {"formation_energy_eV_per_atom": -2.221, "energy_above_hull_meV_per_atom": 0, "cohesive_energy_eV_per_atom": 6.36, "band_gap_eV": 0.0, "states_at_fermi_level_per_eV_per_atom": 0.26, "unenhanced_sommerfeld_coefficient_mJ_per_K2_per_mol_of_atoms": 0.61, "density_g_per_cm3": 5.67, "volume_Å3_per_atom": 16.58, "magnetic_order": "none", "dimensions_of_bonding": 3, "is_polar": false, "nearest_neighbours_Å": {"C–C": 1.33, "La–C": 2.48, "La–F": 2.53}, "neighbours": {"La": "5 C (1 at 2.48, 2 at 2.76 and 2 at 2.84 Å) and 4 F (2 at 2.53, 1 at 2.57 and 1 at 2.77 Å)", "C": "1 C at 1.33 Å and 5 La (1 at 2.48, 2 at 2.76 and 2 at 2.84 Å)", "F": "4 La (2 at 2.53, 1 at 2.57 and 1 at 2.77 Å)"}, "shortest_distances_of_other_pairs_Å": {"La–La": 3.69}, "lowest_mixture_of_other_formulas": [{"formula": "La3C3F2", "space_group": "Cmcm", "share_of_atoms": 0.533, "formation_energy_eV_per_atom": -1.747, "structure_is_from": "our own calculations"}, {"formula": "LaF3", "space_group": "P-3c1", "share_of_atoms": 0.267, "formation_energy_eV_per_atom": -4.508, "structure_is_from": "the Materials Project"}, {"formula": "LaC2", "space_group": "I4/mmm", "share_of_atoms": 0.2, "formation_energy_eV_per_atom": -0.322, "structure_is_from": "the Materials Project"}], "energy_above_that_mixture_meV_per_atom": -23}, "structure": {"cell": {"a": 7.171, "b": 4.001, "c": 6.983, "beta": 96.69}, "sites": [["La", "4i", 0.1508, 0, 0.2327], ["C", "4i", 0.4299, 0, 0.0545], ["F", "4i", 0.1823, 0, 0.6037]], "relaxed_in": "r²SCAN", "before_relaxation": {"source": "a calculated one from the Open Quantum Materials Database", "space_group": "C2/m", "cell": {"a": 7.084, "b": 3.96, "c": 6.972, "beta": 97.1}, "sites": [["La", "4i", 0.149, 0, 0.2317], ["C", "4i", 0.4285, 0, 0.0542], ["F", "4i", 0.1808, 0, 0.604]]}}, "notes_on_the_results": {"notes": ["Through its 5 C and 4 F, La shares faces with 3 La, and edges with 11 La.", "The relaxed crystal is itself among the listed phases, one from OQMD.", "No lower state came from starting with parallel spins.", "Its electrons could fill whole bands, but these overlap the next by at least 1.12 eV."]}, "run_times": {"relaxation_and_ground_state": ["The learned potential PET-MAD, first guess at the structure, which DFT may not use (6 atoms): 14 s on 4 vCPUs (Intel Xeon).", "r²SCAN single point, 5 runs (6 atoms): from 4 s (96 k-points, spin-polarised) to 23 s (320 k-points, spin-polarised, light settings) on 4 vCPUs, summing to 75 s.", "r²SCAN relaxation (6 atoms, 384 k-points, 6 steps): 18 s on 4 vCPUs (Intel Xeon 6975P-C).", "r²SCAN single point with band energies (6 atoms, 500 k-points, bands at 554 k-points): 17 s on 4 vCPUs (AMD EPYC).", "Together these used 8.3 vCPU-minutes."]}}